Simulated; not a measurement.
{"formula": "Ba2AuGa7", "space_group": "P4mm", "property": "Mössbauer parameters", "of": {"nucleus": "197Au"}, "method": {"name": "r²SCAN", "program": "dft", "known_error": "Those of linear gold(I) were 11 to 38% too small, and those of square-planar gold(III) up to 1.9 mm/s off, most of all where the measured one is near zero."}, "notes": ["Spin–orbit coupling is left out, which can move the gradients at and beside Au. In our tests it moved some heavy elements' by next to nothing, and Bi's in Bi₂Se₃ by over half.", "The line was fitted to shifts from −1.47 to +2.45 mm/s, so one outside that range may be further off."], "structure": {"cell": {"a": 4.533, "c": 10.946}, "sites": [["Ba", "1a", 0, 0, 0], ["Ba", "1b", 0.5, 0.5, 0.5022], ["Au", "1a", 0, 0, 0.3729], ["Ga", "1a", 0, 0, 0.616], ["Ga", "1b", 0.5, 0.5, 0.1175], ["Ga", "1b", 0.5, 0.5, 0.8769], ["Ga", "2c", 0.5, 0, 0.2494], ["Ga", "2c", 0.5, 0, 0.7493]], "relaxed_in": "r²SCAN", "starting_structure": "a guess, made by putting other elements into another crystal's structure, and relaxing or resizing it with learned potentials"}, "values": {"sites": {"Au": {"isomer_shift_mm_per_s": null, "quadrupole_splitting_mm_per_s": -0.79, "Vzz_1e21_V_per_m2": -7.46, "asymmetry": 0, "Vzz_axis": "along c (towards a neighbouring Ga)"}}}, "ground_state": {"method": "r²SCAN", "program": "dft", "energy_above_hull_meV_per_atom": 6, "magnetic_order": "none"}, "notes_on_the_results": {"notes": ["The parameters are for atoms at rest. Velocities are for the γ ray of 77.3 keV. The splitting has the sign of eQVzz, for the ground level's tabulated quadrupole moment Q of +547 mb (Stone, IAEA, INDC(NDS)-0833, 2021).", "At Au the isomer shift comes out as +4.09 mm/s.", "By Löwdin's projections in the DFT code, Au's d orbitals hold 9.55 electrons, and dxy + dx²−y² − (dxz + dyz)/2 − dz² is −0.02, with z along the axis of Vzz. These counts move charge from anions to cations, so they compare only between sites with like neighbours, and to about 0.03 electron. A positive imbalance makes Vzz more positive, but uneven p orbitals, which aren't counted, often outweigh it.", "The isomer shift is against a source in Pt, from the density at the nucleus by a straight line that is fitted to the measured shifts of 12 sites. It misses those by nearly a fifth of their range, so the shift isn't given as a value."]}, "run_times": {"this_property": ["r²SCAN single point with electric field gradients (10 atoms, 1,690 k-points): 3.0 min on 4 vCPUs (Intel Xeon).", "r²SCAN single point with electric field gradients on a coarser k-mesh as a check (10 atoms, 784 k-points): 36 s on 4 vCPUs (Intel Xeon).", "r²SCAN single point (10 atoms, 384 k-points): 32 s on 4 vCPUs (AMD EPYC).", "Together these used 16 vCPU-minutes."]}}